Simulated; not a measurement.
{"material": "amorphous SiO₂/largely crystalline HfO₂ with an oxide layer of 50% Eu and 50% Lu, at 10.9×10¹⁴ cations/cm²", "family": "thinner and thicker dipole layers between amorphous silica and largely crystalline hafnia", "design": {"dopant": "Eu", "codopant": "Lu", "share": 50, "cations": 12}, "added_cations_1e14_per_cm2": {"Eu": 5.44, "Lu": 5.44}, "method": "Learned potentials made this structure. NEP89 quenched the two films, and PET-MAD relaxed them, and then, with every mass set to 25 u, melted the middle of the stack at 5000 K, held it at 3200 K for 4.5 ps, cooled it to 1400 K in 9 ps and then to 100 K, and relaxed it. r²SCAN in VASP at 420 eV (PAW, Γ point, dipole correction) then relaxed it for up to 12 steps, towards 0.12 eV/Å. Atoms tagged 0 stayed where the potentials put them, and those tagged 2 moved as one body. A threshold shift is the vacuum step of a blank, which is the same stack with a layer of HfO₂, less this stack's. The learned potential is poor for open 4f shells, so it melted Y in place of Eu, and only the DFT relaxation tells the two apart. There Eu is trivalent, with its 4f electrons held in the core, so their levels are left out of the gap. Our DFT code has no PAW file of Eu, Gd or Yb with 4f in the core, so VASP calculated these cells. The undoped ones are our DFT code's. The blank's layer has as many cations as this one. What HSE06 adds to the blank is taken from a blank with eight. No cell was tested for whether bonds still join the silica to the hafnia.", "check_against_measurements": "At this dose the method failed its check. With La, Al and Y, mean shifts from the blank were 0.37 V off, where predicting no shift gives 0.29, though the three came out in the measured order. From the stack with no layer, which wasn't the check's zero, they were 0.20 V off. The measured values were interpolated or scaled from other doses, and the other elements and quantities are unchecked at this one. No measured shift was compared for Eu. No measured shift was compared for Lu.", "limits": "There is no silicon channel, gate metal or fixed charge, and the layer was put at the interface by hand. The potentials have no explicit long-range electrostatics. PET-MAD's energies favour large dipoles more than r²SCAN's do, so it probably exaggerates differences between layers. The slab's free faces can set its gap. The melt's height is fixed by an assumed volume for each oxide, which the added thickness mostly repeats.", "note": "This is one small glass. Its step scatters from glass to glass by 0.6 to 1.2 V, depending on the layer, so only the mean of many is a prediction. A state's shares are of its weight inside VASP's PAW spheres, and another division would give other shares.", "zero_of_the_shifts": "The blank only adds HfO₂ to HfO₂, which should shift nothing, yet its vacuum step lies 0.41 ± 0.05 V from that of the stack with no layer, for an unknown cause. So the zero of these shifts is unsure by about that much, and those from the blank were mostly more negative than the measured ones.", "threshold_shift_of_all_cells_V": {"mean": -0.545, "standard_error": 0.083, "cells": 128, "mean_from_the_stack_with_no_layer": -0.135}, "r2SCAN": {"vacuum_step_hafnia_less_silica_eV": -1.976, "slab_gap_eV": 3.919, "highest_filled_state_shares": {"O": 0.89, "Si": 0.0, "Hf": 0.02, "Lu": 0.06, "Eu": 0.02}, "lowest_empty_state_shares": {"O": 0.14, "Si": 0.0, "Hf": 0.85, "Lu": 0.0, "Eu": 0.0}, "threshold_shift_V": 0.928, "largest_force_left_eV_per_angstrom": 1.186, "dopants": {"Eu": {"effective_coordination_number": 5.21, "oxygen_bond_angstrom": 2.33, "share_of_its_oxygens_on_Si": 0.31, "share_of_its_oxygens_on_Hf": 0.62}, "Lu": {"effective_coordination_number": 5.18, "oxygen_bond_angstrom": 2.18, "share_of_its_oxygens_on_Si": 0.22, "share_of_its_oxygens_on_Hf": 0.7}}, "Si_O_Si_bridges": 42, "oxygens_on_one_Si": 12, "O_O_bonds": 0}, "structure_from_the_learned_potentials": {"cell_angstrom": [10.5, 10.5, 30.0], "elements": "O O Si O O Si O O O O Si Si O Si O O Si Si Si O Si O O O Si Si O O O O Si Si O O O O Si O O O O O Si O Si Si O Si O O O O Si O O O O O O O O Si O Si Si Si O O Si O O O O O Hf O O O O O O Hf Hf Hf Hf O Hf Hf O O O O O O O Hf O Hf O O O O O O Hf O Hf Hf O O Hf O Hf O O O O O Hf Hf Hf O O Hf O O O Hf O O O Hf Hf O O Hf O O O O Hf Hf O O Lu O O O Eu O O Eu O Lu O O O Lu Eu Lu O O O Eu O Lu O O O O Lu Eu Eu O", "tags": "100111001101111001110010100101000110100000010100001100010110011111110101211221212111122111112222212112211222112221221111111122221112212212112222111111111111111111111111111111", "positions_angstrom": [[2.298, 5.119, 11.494], [4.109, 6.675, 7.165], [1.584, 4.051, 7.688], [10.09, 0.618, 10.919], [9.4, 4.886, 11.506], [2.764, 3.578, 10.505], [2.352, 7.379, 5.412], [8.678, 5.124, 7.305], [2.988, 2.068, 9.745], [8.784, 3.397, 9.389], [1.629, 8.667, 6.132], [2.227, 6.714, 11.424], [5.312, 0.317, 14.754], [1.581, 8.746, 9.318], [8.948, 9.031, 12.015], [1.655, 8.47, 7.758], [7.398, 9.168, 8.221], [3.834, 0.231, 14.142], [9.342, 9.59, 13.5], [7.004, 2.538, 14.206], [3.836, 0.393, 5.99], [2.869, 3.189, 7.22], [5.994, 9.611, 17.02], [0.127, 3.354, 7.524], [5.07, 7.384, 12.226], [7.943, 5.652, 5.941], [7.91, 9.407, 5.121], [0.057, 8.816, 9.834], [6.96, 10.434, 7.301], [2.295, 7.457, 10.012], [5.672, 6.67, 7.585], [6.789, 10.482, 5.68], [5.194, 10.15, 5.44], [2.45, 10.076, 9.588], [5.544, 8.884, 11.856], [5.534, 3.272, 6.346], [9.403, 9.703, 10.577], [0.074, 8.82, 5.644], [6.182, 8.06, 8.28], [6.534, 6.389, 6.253], [7.602, 4.289, 5.069], [2.514, 9.981, 5.738], [3.943, 3.288, 5.99], [4.919, 0.279, 10.056], [9.007, 8.393, 5.847], [5.235, 10.454, 11.606], [3.984, 0.674, 7.595], [2.973, 6.073, 6.159], [8.116, 2.613, 6.972], [3.692, 1.853, 5.236], [2.38, 2.847, 12.026], [1.775, 4.194, 9.307], [9.042, 3.619, 7.82], [3.614, 4.779, 5.336], [7.008, 1.477, 5.036], [5.324, 6.457, 10.932], [8.846, 6.849, 5.294], [4.565, 4.323, 14.736], [3.4, 7.402, 12.396], [8.65, 8.45, 7.445], [5.913, 5.393, 8.553], [3.577, 0.7, 9.197], [8.404, 2.596, 11.943], [8.371, 3.826, 10.879], [7.584, 1.65, 12.994], [5.575, 5.07, 10.132], [0.855, 7.099, 12.249], [4.332, 4.096, 10.331], [7.038, 2.917, 5.806], [8.034, 9.647, 9.641], [1.665, 5.462, 6.91], [6.504, 0.808, 12.131], [0.426, 6.002, 24.958], [9.278, 5.924, 21.236], [2.659, 4.495, 20.771], [8.067, 7.744, 22.949], [5.346, 0.748, 23.144], [0.32, 2.369, 17.415], [8.111, 2.492, 24.904], [1.615, 9.372, 20.965], [0.421, 2.502, 24.963], [0.109, 5.278, 13.018], [0.076, 9.758, 19.762], [10.344, 5.966, 19.351], [2.729, 3.819, 14.021], [0.419, 9.505, 24.964], [6.819, 4.243, 24.531], [2.961, 7.78, 20.822], [1.097, 1.111, 19.93], [1.868, 5.613, 14.126], [1.624, 6.33, 20.343], [4.108, 9.538, 21.314], [8.067, 4.241, 22.946], [8.111, 9.489, 24.91], [5.346, 4.248, 23.141], [1.569, 7.754, 24.535], [0.096, 0.75, 23.147], [2.815, 0.626, 20.895], [2.816, 7.759, 22.948], [6.752, 9.571, 20.408], [3.961, 6.026, 21.322], [8.066, 0.74, 22.951], [5.346, 7.751, 23.143], [8.653, 7.07, 18.731], [4.988, 2.635, 19.207], [0.094, 7.753, 23.148], [4.231, 2.499, 23.43], [6.817, 7.744, 24.534], [6.955, 6.521, 16.171], [6.75, 5.693, 20.187], [1.567, 0.753, 24.538], [8.116, 5.988, 24.904], [9.482, 2.498, 23.432], [9.124, 2.432, 21.215], [5.67, 2.496, 24.958], [2.862, 9.504, 24.908], [9.133, 0.692, 19.184], [3.691, 2.579, 21.202], [7.818, 4.236, 20.921], [2.176, 8.193, 17.394], [10.229, 2.517, 19.313], [3.87, 0.869, 19.251], [0.583, 8.069, 18.738], [7.653, 0.869, 20.556], [2.817, 4.251, 22.945], [2.867, 6.003, 24.899], [2.864, 2.506, 24.907], [9.484, 5.997, 23.432], [8.874, 4.156, 19.166], [9.307, 9.402, 21.201], [4.412, 2.158, 17.098], [9.48, 9.5, 23.436], [6.816, 0.743, 24.535], [6.472, 1.194, 18.76], [5.673, 5.997, 24.955], [4.234, 6.0, 23.426], [2.12, 10.086, 17.313], [0.096, 4.248, 23.147], [0.822, 4.028, 20.044], [10.412, 5.566, 17.365], [1.572, 4.251, 24.533], [4.23, 9.5, 23.434], [5.669, 9.496, 24.962], [2.817, 0.757, 22.952], [9.288, 7.228, 16.136], [5.756, 6.896, 13.599], [2.751, 1.41, 14.57], [3.613, 8.197, 18.99], [5.409, 8.16, 15.538], [6.506, 2.675, 20.739], [0.486, 9.825, 13.545], [6.87, 4.832, 14.611], [5.762, 4.099, 17.984], [7.44, 5.288, 17.911], [9.383, 5.69, 14.519], [0.43, 3.372, 13.813], [8.789, 0.671, 13.592], [2.365, 1.61, 16.793], [7.724, 7.617, 20.717], [5.224, 9.746, 18.946], [3.409, 4.052, 19.005], [6.858, 4.396, 10.86], [3.699, 7.023, 16.524], [3.93, 4.763, 16.879], [3.395, 9.224, 14.635], [1.766, 8.018, 14.046], [3.9, 0.296, 12.504], [8.776, 8.715, 14.714], [2.182, 3.683, 15.977], [8.088, 3.957, 16.274], [10.253, 3.931, 16.017], [0.678, 1.423, 12.547], [6.275, 1.333, 16.366], [0.845, 7.818, 15.907]]}, "structure_after_r2SCAN": {"cell_angstrom": [10.5, 10.5, 30.0], "elements": "O O Si O O Si O O O O Si Si O Si O O Si Si Si O Si O O O Si Si O O O O Si Si O O O O Si O O O O O Si O Si Si O Si O O O O Si O O O O O O O O Si O Si Si Si O O Si O O O O O Hf O O O O O O Hf Hf Hf Hf O Hf Hf O O O O O O O Hf O Hf O O O O O O Hf O Hf Hf O O Hf O Hf O O O O O Hf Hf Hf O O Hf O O O Hf O O O Hf Hf O O Hf O O O O Hf Hf O O Lu O O O Eu O O Eu O Lu O O O Lu Eu Lu O O O Eu O Lu O O O O Lu Eu Eu O", "tags": "100111001101111001110010100101000110100000010100001100010110011111110101211221212111122111112222212112211222112221221111111122221112212212112222111111111111111111111111111111", "positions_angstrom": [[2.262, 5.216, 11.629], [4.109, 6.675, 7.165], [1.584, 4.051, 7.688], [10.016, 0.67, 10.849], [9.334, 5.112, 11.394], [2.795, 3.515, 10.419], [2.352, 7.379, 5.412], [8.678, 5.124, 7.305], [2.972, 2.051, 9.674], [8.742, 3.462, 9.387], [1.629, 8.667, 6.132], [2.269, 6.82, 11.417], [5.291, 0.413, 14.562], [1.587, 8.738, 9.316], [8.884, 9.111, 12.024], [1.655, 8.47, 7.758], [7.398, 9.168, 8.221], [3.794, 0.42, 13.959], [9.242, 9.728, 13.498], [6.919, 2.698, 14.074], [3.836, 0.393, 5.99], [2.869, 3.189, 7.22], [5.968, 9.755, 16.868], [0.127, 3.354, 7.524], [5.104, 7.509, 12.084], [7.943, 5.652, 5.941], [7.91, 9.407, 5.121], [0.078, 8.836, 9.875], [6.96, 10.434, 7.301], [2.326, 7.416, 9.938], [5.672, 6.67, 7.585], [6.789, 10.482, 5.68], [5.194, 10.15, 5.44], [2.504, 10.038, 9.597], [5.587, 9.021, 11.799], [5.534, 3.272, 6.346], [9.384, 9.721, 10.567], [0.074, 8.82, 5.644], [6.182, 8.06, 8.28], [6.534, 6.389, 6.253], [7.602, 4.289, 5.069], [2.514, 9.981, 5.738], [3.943, 3.288, 5.99], [4.991, 0.335, 9.946], [9.007, 8.393, 5.847], [5.286, 10.583, 11.504], [3.984, 0.674, 7.595], [2.973, 6.073, 6.159], [8.116, 2.613, 6.972], [3.692, 1.853, 5.236], [2.374, 2.91, 11.925], [1.791, 4.237, 9.315], [9.042, 3.619, 7.82], [3.614, 4.779, 5.336], [7.008, 1.477, 5.036], [5.253, 6.579, 10.777], [8.846, 6.849, 5.294], [4.498, 4.57, 14.375], [3.446, 7.538, 12.342], [8.65, 8.45, 7.445], [5.913, 5.393, 8.553], [3.595, 0.68, 9.173], [8.473, 2.775, 11.937], [8.351, 3.981, 10.847], [7.564, 1.814, 12.904], [5.541, 5.129, 10.12], [0.877, 7.315, 12.144], [4.308, 4.141, 10.35], [7.038, 2.917, 5.806], [8.026, 9.634, 9.637], [1.665, 5.462, 6.91], [6.545, 0.973, 11.986], [0.326, 6.214, 24.6], [9.19, 6.128, 20.901], [2.601, 4.706, 20.434], [7.967, 7.955, 22.591], [5.246, 0.959, 22.786], [0.289, 2.6, 17.131], [8.011, 2.703, 24.546], [1.532, 9.591, 20.628], [0.321, 2.714, 24.605], [0.046, 5.553, 12.886], [0.017, 10.027, 19.432], [10.303, 6.127, 19.035], [2.696, 4.144, 13.731], [0.319, 9.716, 24.606], [6.719, 4.454, 24.173], [2.861, 7.993, 20.498], [0.984, 1.374, 19.706], [1.735, 5.888, 14.117], [1.576, 6.517, 19.983], [4.012, 9.752, 20.969], [7.967, 4.452, 22.588], [8.011, 9.7, 24.552], [5.246, 4.459, 22.783], [1.469, 7.965, 24.177], [-0.004, 0.962, 22.789], [2.708, 0.843, 20.57], [2.717, 7.97, 22.59], [6.65, 9.781, 20.122], [3.877, 6.251, 20.99], [7.967, 0.951, 22.593], [5.246, 7.962, 22.785], [8.576, 7.18, 18.302], [4.904, 2.816, 18.921], [-0.006, 7.964, 22.79], [4.131, 2.71, 23.072], [6.717, 7.955, 24.176], [6.718, 6.61, 15.966], [6.652, 5.82, 19.833], [1.467, 0.964, 24.18], [8.016, 6.199, 24.546], [9.382, 2.709, 23.074], [9.044, 2.648, 20.895], [5.57, 2.708, 24.6], [2.762, 9.716, 24.55], [9.051, 0.928, 18.845], [3.621, 2.785, 20.881], [7.751, 4.404, 20.586], [2.048, 8.468, 17.202], [10.158, 2.733, 18.991], [3.74, 1.092, 18.927], [0.44, 8.274, 18.506], [7.592, 1.051, 20.253], [2.718, 4.462, 22.587], [2.767, 6.214, 24.541], [2.764, 2.717, 24.549], [9.384, 6.208, 23.074], [8.84, 4.363, 18.852], [9.213, 9.658, 20.844], [4.368, 2.274, 16.815], [9.38, 9.711, 23.078], [6.716, 0.954, 24.177], [6.372, 1.352, 18.536], [5.574, 6.208, 24.597], [4.134, 6.211, 23.068], [1.896, 10.363, 17.233], [-0.004, 4.459, 22.789], [0.765, 4.229, 19.747], [10.567, 5.816, 17.131], [1.472, 4.462, 24.175], [4.13, 9.712, 23.076], [5.569, 9.707, 24.604], [2.717, 0.968, 22.594], [9.201, 7.438, 16.027], [5.855, 6.994, 13.394], [2.702, 1.573, 14.39], [3.544, 8.39, 18.687], [5.362, 8.395, 15.297], [6.437, 2.863, 20.452], [0.378, 9.942, 13.54], [6.902, 5.081, 14.288], [5.779, 4.107, 17.666], [7.333, 5.399, 17.602], [9.33, 6.014, 14.342], [0.407, 3.661, 13.635], [8.738, 0.835, 13.539], [2.325, 1.836, 16.559], [7.595, 7.783, 20.33], [5.091, 9.98, 18.72], [3.396, 4.283, 18.698], [6.815, 4.501, 10.915], [3.467, 7.313, 16.178], [3.966, 5.032, 16.549], [3.288, 9.452, 14.464], [1.741, 8.157, 13.978], [3.927, 0.473, 12.329], [8.535, 8.964, 14.726], [2.199, 3.885, 15.749], [8.209, 4.221, 16.031], [10.358, 4.224, 15.79], [0.548, 1.582, 12.505], [6.327, 1.521, 16.157], [0.651, 8.16, 15.733]]}, "run_times": ["melt and quench of 2 cells with the learned potential PET-MAD, 64 runs (174 atoms): 2,977 to 5,186 s each on 4 vCPUs (AMD EPYC, Intel Xeon).", "r²SCAN relaxation in VASP, 128 runs (174 atoms): 2,202 to 7,858 s each on 16 vCPUs (AMD EPYC, Intel Xeon).", "HSE06 single point in VASP, 4 runs (174 atoms): 1,638 to 2,605 s each on 16 vCPUs (AMD EPYC, Intel Xeon)."]}